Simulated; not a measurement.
{"formula": "In4Se3", "space_group": "Pnnm", "property": "relaxed structure and ground state", "method": {"name": "PBEsol", "program": "dft", "in_general": "The crystal is relaxed with density functional theory in a plane-wave PAW code, using PBEsol, a GGA functional, with spin. DFT starts from a learned potential's guess (PET-MAD or PET-OMat) where that lies near the starting structure, and from the starting structure too where the guess goes far. A few collinear magnetic orders are tried wherever a moment survives, and the relaxation keeps the starting symmetry unless such an order lowers it. All this is at 0 K, for perfectly ordered crystals, without zero-point energy, spin–orbit coupling, a Hubbard U or long-range dispersion forces."}, "structure": {"cell": {"a": 12.247, "b": 15.006, "c": 4.117}, "sites": [["In", "4g", 0.0233, 0.1841, 0], ["In", "4g", 0.1027, 0.4233, 0], ["In", "4g", 0.1437, 0.0275, 0], ["In", "4g", 0.1611, 0.7067, 0], ["Se", "4g", 0.3442, 0.4169, 0], ["Se", "4g", 0.3516, 0.0902, 0], ["Se", "4g", 0.3629, 0.7692, 0]], "relaxed_in": "PBEsol", "starting_structure": "a calculated one from the Materials Project", "before_relaxation": {"space_group": "Pnnm", "cell": {"a": 12.485, "b": 15.579, "c": 4.115}, "sites": [["In", "4g", 0.0263, 0.188, 0], ["In", "4g", 0.1069, 0.4247, 0], ["In", "4g", 0.1439, 0.0361, 0], ["In", "4g", 0.1603, 0.7108, 0], ["Se", "4g", 0.343, 0.4293, 0], ["Se", "4g", 0.3472, 0.0988, 0], ["Se", "4g", 0.3599, 0.7705, 0]]}}, "values": {"volume_Å3_per_atom": 27.02, "density_g_per_cm3": 6.11, "formation_energy_eV_per_atom": -0.404, "band_gap_eV": 0.0, "magnetic_order": "none"}, "notes_on_the_results": {"notes": ["Relaxed In₄Se₃: space group Pnnm, 28 atoms in the primitive cell, 27.02 Å³ per atom, 6.11 g/cm³", "Neighbours: In1 has 2 In at 2.77 and 2.79 Å and 4 Se (2 at 2.80 and 2 at 3.37 Å) [InSe₄, flat, with angles of 75, 95 and 169°]. In2 has 5 Se (1 at 2.96, 2 at 3.12 and 2 at 3.29 Å) and 1 In at 3.41 Å [2 more Se at 3.71 Å]. In3 and In4 have 3 Se at 2.64 to 2.72 Å and 1 In at 2.77 to 2.79 Å [InSe₃, with angles of 99, 102 and 106°]. Se1 has 5 In (2 at 2.65, 1 at 2.96 and 2 at 3.37 Å). Se2 has 5 In (2 at 2.71, 1 at 2.72 and 2 at 3.29 Å). Se3 has 5 In (1 at 2.64, 2 at 2.80 and 2 at 3.12 Å).", "Formation energy: −0.404 eV per atom, from tetragonal In (space group I4/mmm) and trigonal Se (space group P3_121).", "Magnetism: no moments survive from a start with parallel spins.", "Band gap (PBEsol): none, or under 0.05 eV, as the valence and conduction bands touch or nearly do. They are at most 0.03 eV apart, and the search goes no further. The density of states at the Fermi level, averaged over about 0.1 eV, is under 0.02 per eV per atom."]}, "run_times": {"this_calculation": ["PBEsol single point, 3 runs (28 atoms): from 11 s (20 k-points, light settings) to 49 s (12 k-points, spin-polarised) on 4 vCPUs (AMD EPYC), summing to 79 s.", "PBEsol relaxation, 2 runs (28 atoms): 35 s (60 k-points, 4 steps) and 43 s (24 k-points, 9 steps) on 16 vCPUs (AMD EPYC).", "PBEsol single point with band energies, 3 runs (28 atoms, 32 k-points): from 17 s (bands at 23 k-points) to 59 s (bands at 14 k-points) on 16 vCPUs, summing to 1.9 min.", "PBEsol single point with band energies (28 atoms, 32 k-points, bands at 7 k-points): 24 s on 4 vCPUs (AMD EPYC).", "Together these used 59 vCPU-minutes."]}}